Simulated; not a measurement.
{"formula": "BeCdGe2P4", "space_group": "I-4", "property": "point defect", "of": {"defect": "Al on Ge's site", "site": ["Ge", "2b", 0, 0, 0.5]}, "method": {"name": "r²SCAN supercell at one k-point, searched from several starting structures in PBEsol, corrected for its size, and set against HSE06's band edges", "program": "VASP 6.6.1, with our DFT code for the band edges and the permittivity, and pydefect 0.10.1 for the correction", "known_error": "Twenty-four acceptors' levels were 0.26 eV from measured ones on average, and mostly too deep; formation energies were 0.5 eV off for Schottky and Frenkel pairs, nearly all in halides, and a like calculation of neutral oxygen vacancies was 0.8 eV off."}, "notes": ["Charges from +1 to −1 were calculated, in a supercell of 48 atoms whose images lie 10.1 Å apart. There, at one mean-value k-point, away from Γ, VASP relaxed nine defect structures with PBEsol, and then, with r²SCAN, the best at each charge that the defect held. A relaxation stops, often at its first step in the second functional, once it is predicted to gain under 4 meV more in the first or 8 meV in the second, and that gain is counted. One that runs out of steps may have up to 50 meV left. The size correction (after Kumagai and Oba) uses a static permittivity of 12.0 to 12.4 by axis. Of two sites it is on the one that is lowest at a charge of −1, by 0.27 eV in PBEsol. Its other charges were started only there, and on another site its levels may differ.", "Only the nearest neighbours are listed, so longer bonds may be left out.", "The remaining notes are on the crystal's structure and ground state.", "The gap in r²SCAN is typically 20 to 30% too narrow, by our tests."], "caution": "Some of these results are doubtful; see the notes after them.", "values": {"host_band_gap_eV": 1.72, "stable_charges": [0, -1], "transition_levels": [{"charges": "0/-1", "above_valence_band_eV": 0.04, "below_conduction_band_eV": 1.68, "kind": "shallow acceptor"}], "formation_energy_with_fermi_level_at_valence_band_top_eV": {"0": 0.85, "-1": 0.88}, "formation_energy_with_fermi_level_in_mid_gap_eV": 0.02, "growth_for_these_energies": {"favours_the_defect": "most", "chemical_potentials_from_elements_at_0_K_eV": {"Al": -1.22, "Ge": -0.07}, "in_equilibrium_with": ["the phases into which the crystal would decompose, in its place", "solid CdGeP₂ from the Materials Project", "solid AlP from the Materials Project", "solid CdP₂ from the Materials Project", "solid Cd₃P₂ from the Materials Project"]}}, "structure": {"cell": {"a": 5.444, "c": 10.735}, "sites": [["Be", "2a", 0, 0, 0], ["Cd", "2c", 0, 0.5, 0.25], ["Ge", "2b", 0, 0, 0.5], ["Ge", "2d", 0, 0.5, 0.75], ["P", "8g", 0.2247, 0.2538, 0.8854]], "relaxed_in": "r²SCAN", "starting_structure": "a calculated one from the Open Quantum Materials Database"}, "ground_state": {"method": "r²SCAN", "program": "our DFT code", "energy_above_hull_meV_per_atom": 44, "magnetic_order": "none"}, "notes_on_the_results": {"notes": ["Aligned by the mean electrostatic potential, HSE06's valence-band top lies 0.28 eV below r²SCAN's, and its conduction-band bottom 0.18 eV above r²SCAN's, whose gap is 1.26 eV with the supercell's settings. Unless it is said below, a deep level stays put while those edges move, so its depth changes by that edge's shift.", "The level (0/−1) is shallow: no deeper state of its hole was found by a search that began in PBEsol, and a hydrogen-like model with a calculated band mass of 0.39 free-electron masses binds it by roughly 0.036 eV.", "At a charge of −1, it has 4 P at 2.36 Å, where Ge had 4 P at 2.36 Å.", "These energies put the crystal 44 meV per atom above its competing phases of other formulas, so it is taken as level with them, which narrows the chemical potentials' range or fixes them.", "With the Fermi level less than 0.83 eV below the conduction-band bottom its energy is below zero, so it would form until it had pushed the Fermi level back."]}, "run_times": {"this_property": ["Our DFT code, r²SCAN single point (8 atoms, 75 k-points): 9 s on 4 vCPUs (Intel Xeon Platinum 8259CL).", "Our DFT code, HSE06 single point with band energies (8 atoms, 5×5×5 k-mesh, bands at 4 k-points): 77 s on 16 vCPUs (Intel Xeon).", "Our DFT code, r²SCAN single point with band energies (8 atoms, 128 k-points, bands at 4 k-points): 9 s on 4 vCPUs (Intel Xeon).", "Our DFT code, r²SCAN DFPT Γ-point phonons, permittivity and Born charges with their ground state (8 atoms, 5×5×5 k-mesh, further k-points of its own for the field's response): 23 s on 16 vCPUs (AMD EPYC).", "pydefect, finite-size charge corrections, 8 runs: 2 s each on 4 vCPUs (AMD EPYC), summing to 16 s.", "Its runs, timed or not, include those on the perfect crystal, and any on an element, but not those behind its hull of competing phases."]}}